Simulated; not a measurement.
{"material": "amorphous Si₀.₈Zr₀.₂O₁.₄₅N₀.₃₆ on GaN", "family": "amorphous insulators on GaN and silicon carbide", "design": {"channel": "GaN", "host": "Si", "guest": "Zr", "share": 0.2, "nitrogen": 0.2}, "what": "one periodic stack of amorphous Si₀.₈Zr₀.₂O₁.₄₅N₀.₃₆ and GaN(0001), with two interfaces", "formula": "Ga120Zr9H18N138O72Si36", "method": "Quenched from the melt with the learned potential PET-MAD, and partly relaxed in r²SCAN with the channel's inner planes held. The barriers use this stack's line-up, HSE06 edges for the channel, and dielectric-dependent PBE0 edges for the vibrating glass. The channel is two mirrored halves, whose backs are capped with hydrogen and face each other across a gap.", "check_against_measurements": {"summary": "Barriers for holes were compared with 18 photoemission values from three groups, mostly of simple oxides on GaN. A change of insulator within one group's values was 0.63 eV off, against 1.03 eV for predicting no change, but among the metal oxides alone it was hardly better than predicting no change. Barriers for electrons failed the same check (1.6 eV off, no better than no change), and oxynitrides, the interface's own dipole and the other properties are unchecked.", "properties": {"barrier for holes": {"bar": "missed, with an error in a change of 0.63 eV, where 0.5 was allowed and predicting no change gives 1.03", "least_change_taken_as_resolved": "0.65 eV"}}, "failed": {"barrier for electrons": "an error in a change of 1.63 eV, against a bar of 0.50 and 1.60 for predicting no change"}}, "known_limit": "Against 12 measured cases on GaN and SiC, ten of this method's conduction edges were within about 0.8 eV, as often high as low. MgO's was about 3 eV too low, and that of an oxide of Al and Ti 1.5 eV too high. So a change in the barrier for electrons between insulators was no better than predicting none.", "caveats": ["By our own rule, a cell is partly crystallised if its cations' strongest Bragg peak is over half a perfect crystal's. Glassy ones have 0.15 to 0.4 of it, and some lie between.", "The hybrid's gaps of these glasses can miss those of real films by about 2 eV either way. Silica's is 9.9 eV against a measured 8.9 (Afanas'ev and Stesmans, 2000), and MgO's barriers on GaN are 2.3 eV for holes and 0.1 for electrons, against a measured 1.2 and 2.8 (Supardan and colleagues, 2019)."], "against_photoemission": "This very pair wasn't compared. In the check's SiO₂ on GaN, the barrier for holes is within 0.1 eV of the median of 2 series of measurements (whose values span 1.2 eV). Nitrogen moves the valence edge, and this design may miss by another amount.", "quench_ps": 13.8, "partly_crystallised": false, "strongest_bragg_peak_of_the_cations": 0.247, "barriers_ev": {"electrons": 3.634, "holes": -0.012}, "r2scan_gap_at_one_k_point_ev": 1.066, "largest_force_left_ev_angstrom": 0.072, "structure_from_learned_potential": {"lattice_angstrom": [[9.567, 5.524, 0.0], [-9.567, 5.524, 0.0], [0.0, 0.0, 47.78]], "sites_fractional": [["Ga", 0.0052, 0.4996, 0.5877], ["Ga", 0.1658, 0.8358, 0.5852], ["Ga", 0.9972, 0.9978, 0.5851], ["Ga", 0.1612, 0.3305, 0.5845], ["Ga", 0.3319, 0.6714, 0.584], ["Ga", 0.3341, 0.1687, 0.5851], ["Ga", 0.5013, 0.5071, 0.5842], ["Ga", 0.6641, 0.843, 0.5871], ["Ga", 0.4976, 0.0031, 0.5899], ["Ga", 0.6688, 0.3348, 0.5873], ["Ga", 0.8321, 0.6687, 0.5883], ["Ga", 0.831, 0.1678, 0.5875], ["N", 0.1638, 0.6688, 0.5729], ["N", 0.3332, 0.0023, 0.5733], ["N", 0.1641, 0.1663, 0.5731], ["N", 0.33, 0.4972, 0.5743], ["N", 0.4986, 0.84, 0.5728], ["N", 0.5011, 0.3394, 0.5741], ["N", 0.6663, 0.6732, 0.5744], ["N", 0.8359, 0.0042, 0.5735], ["N", 0.6645, 0.1651, 0.5741], ["N", 0.8377, 0.5043, 0.575], ["N", 0.9966, 0.8327, 0.5728], ["N", 0.9983, 0.3313, 0.5723], ["Ga", 0.1653, 0.6665, 0.5323], ["Ga", 0.3343, 0.9997, 0.5326], ["Ga", 0.166, 0.1661, 0.532], ["Ga", 0.3328, 0.4995, 0.532], ["Ga", 0.5007, 0.8358, 0.5326], ["Ga", 0.5008, 0.3338, 0.5325], ["Ga", 0.668, 0.6687, 0.5327], ["Ga", 0.8338, 0.0012, 0.5326], ["Ga", 0.6659, 0.1654, 0.5333], ["Ga", 0.8345, 0.5008, 0.5335], ["Ga", 0.9994, 0.8329, 0.5323], ["Ga", 0.9988, 0.3327, 0.5321], ["N", 0.0, 0.5, 0.5195], ["N", 0.1667, 0.8333, 0.5195], ["N", 0.0, 0.0, 0.5195], ["N", 0.1667, 0.3333, 0.5195], ["N", 0.3333, 0.6667, 0.5195], ["N", 0.3333, 0.1667, 0.5195], ["N", 0.5, 0.5, 0.5195], ["N", 0.6667, 0.8333, 0.5195], ["N", 0.5, 0.0, 0.5195], ["N", 0.6667, 0.3333, 0.5195], ["N", 0.8333, 0.6667, 0.5195], ["N", 0.8333, 0.1667, 0.5195], ["Ga", 0.0, 0.5, 0.4785], ["Ga", 0.1667, 0.8333, 0.4785], ["Ga", 0.0, 0.0, 0.4785], ["Ga", 0.1667, 0.3333, 0.4785], ["Ga", 0.3333, 0.6667, 0.4785], ["Ga", 0.3333, 0.1667, 0.4785], ["Ga", 0.5, 0.5, 0.4785], ["Ga", 0.6667, 0.8333, 0.4785], ["Ga", 0.5, 0.0, 0.4785], ["Ga", 0.6667, 0.3333, 0.4785], ["Ga", 0.8333, 0.6667, 0.4785], ["Ga", 0.8333, 0.1667, 0.4785], ["N", 0.1667, 0.6667, 0.4651], ["N", 0.3333, 1.0, 0.4651], ["N", 0.1667, 0.1667, 0.4651], ["N", 0.3333, 0.5, 0.4651], ["N", 0.5, 0.8333, 0.4651], ["N", 0.5, 0.3333, 0.4651], ["N", 0.6667, 0.6667, 0.4651], ["N", 0.8333, 1.0, 0.4651], ["N", 0.6667, 0.1667, 0.4651], ["N", 0.8333, 0.5, 0.4651], ["N", 0.0, 0.8333, 0.4651], ["N", 1.0, 0.3333, 0.4651], ["Ga", 0.1667, 0.6667, 0.4242], ["Ga", 0.3333, 1.0, 0.4242], ["Ga", 0.1667, 0.1667, 0.4242], ["Ga", 0.3333, 0.5, 0.4242], ["Ga", 0.5, 0.8333, 0.4242], ["Ga", 0.5, 0.3333, 0.4242], ["Ga", 0.6667, 0.6667, 0.4242], ["Ga", 0.8333, 1.0, 0.4242], ["Ga", 0.6667, 0.1667, 0.4242], ["Ga", 0.8333, 0.5, 0.4242], ["Ga", 0.0, 0.8333, 0.4242], ["Ga", 1.0, 0.3333, 0.4242], ["N", 0.0, 0.5, 0.4108], ["N", 0.1667, 0.8333, 0.4108], ["N", 0.0, 0.0, 0.4108], ["N", 0.1667, 0.3333, 0.4108], ["N", 0.3333, 0.6667, 0.4108], ["N", 0.3333, 0.1667, 0.4108], ["N", 0.5, 0.5, 0.4108], ["N", 0.6667, 0.8333, 0.4108], ["N", 0.5, 0.0, 0.4108], ["N", 0.6667, 0.3333, 0.4108], ["N", 0.8333, 0.6667, 0.4108], ["N", 0.8333, 0.1667, 0.4108], ["Ga", 0.0, 0.5, 0.3698], ["Ga", 0.1667, 0.8333, 0.3698], ["Ga", 0.0, 0.0, 0.3698], ["Ga", 0.1667, 0.3333, 0.3698], ["Ga", 0.3333, 0.6667, 0.3698], ["Ga", 0.3333, 0.1667, 0.3698], ["Ga", 0.5, 0.5, 0.3698], ["Ga", 0.6667, 0.8333, 0.3698], ["Ga", 0.5, 0.0, 0.3698], ["Ga", 0.6667, 0.3333, 0.3698], ["Ga", 0.8333, 0.6667, 0.3698], ["Ga", 0.8333, 0.1667, 0.3698], ["N", 0.1667, 0.6667, 0.3564], ["N", 0.3333, 1.0, 0.3564], ["N", 0.1667, 0.1667, 0.3564], ["N", 0.3333, 0.5, 0.3564], ["N", 0.5, 0.8333, 0.3564], ["N", 0.5, 0.3333, 0.3564], ["N", 0.6667, 0.6667, 0.3564], ["N", 0.8333, 1.0, 0.3564], ["N", 0.6667, 0.1667, 0.3564], ["N", 0.8333, 0.5, 0.3564], ["N", 0.0, 0.8333, 0.3564], ["N", 1.0, 0.3333, 0.3564], ["H", 0.3333, 1.0, 0.3351], ["H", 0.1667, 0.1667, 0.3351], ["H", 0.3333, 0.5, 0.3351], ["H", 0.5, 0.8333, 0.3351], ["H", 0.6667, 0.6667, 0.3351], ["H", 0.6667, 0.1667, 0.3351], ["H", 0.8333, 0.5, 0.3351], ["H", 0.0, 0.8333, 0.3351], ["H", 1.0, 0.3333, 0.3351], ["Ga", 0.0063, 0.5001, 0.9994], ["Ga", 0.1764, 0.8336, 0.997], ["Ga", 0.002, 0.0013, 0.0058], ["Ga", 0.1601, 0.3297, 0.9996], ["Ga", 0.3337, 0.6684, 0.0008], ["Ga", 0.3306, 0.1646, 0.0003], ["Ga", 0.4886, 0.4942, 0.9983], ["Ga", 0.6696, 0.8308, 0.9986], ["Ga", 0.5035, 0.002, 0.0017], ["Ga", 0.6765, 0.3283, 0.9969], ["Ga", 0.8251, 0.6596, 0.0023], ["Ga", 0.8327, 0.1635, 0.0002], ["N", 0.1699, 0.6704, 0.0139], ["N", 0.3325, 0.0003, 0.0135], ["N", 0.1647, 0.1673, 0.0152], ["N", 0.3263, 0.4986, 0.0139], ["N", 0.5048, 0.8319, 0.0133], ["N", 0.505, 0.3333, 0.0112], ["N", 0.6595, 0.6591, 0.013], ["N", 0.8327, 0.9958, 0.0136], ["N", 0.6682, 0.166, 0.0143], ["N", 0.8379, 0.5013, 0.0125], ["N", 0.0006, 0.8294, 0.0095], ["N", 0.995, 0.3303, 0.0142], ["Ga", 0.1673, 0.6671, 0.0543], ["Ga", 0.3331, 0.0002, 0.0542], ["Ga", 0.168, 0.1688, 0.0555], ["Ga", 0.3323, 0.4999, 0.0543], ["Ga", 0.5006, 0.8329, 0.0543], ["Ga", 0.5017, 0.3339, 0.053], ["Ga", 0.6643, 0.6653, 0.0542], ["Ga", 0.8317, 0.9999, 0.0548], ["Ga", 0.667, 0.1675, 0.0545], ["Ga", 0.8338, 0.4986, 0.054], ["Ga", 0.0013, 0.8319, 0.0545], ["Ga", 0.9996, 0.3331, 0.0543], ["N", 0.0, 0.5, 0.0678], ["N", 0.1667, 0.8333, 0.0678], ["N", 0.0, 0.0, 0.0678], ["N", 0.1667, 0.3333, 0.0678], ["N", 0.3333, 0.6667, 0.0678], ["N", 0.3333, 0.1667, 0.0678], ["N", 0.5, 0.5, 0.0678], ["N", 0.6667, 0.8333, 0.0678], ["N", 0.5, 0.0, 0.0678], ["N", 0.6667, 0.3333, 0.0678], ["N", 0.8333, 0.6667, 0.0678], ["N", 0.8333, 0.1667, 0.0678], ["Ga", 0.0, 0.5, 0.1087], ["Ga", 0.1667, 0.8333, 0.1087], ["Ga", 0.0, 0.0, 0.1087], ["Ga", 0.1667, 0.3333, 0.1087], ["Ga", 0.3333, 0.6667, 0.1087], ["Ga", 0.3333, 0.1667, 0.1087], ["Ga", 0.5, 0.5, 0.1087], ["Ga", 0.6667, 0.8333, 0.1087], ["Ga", 0.5, 0.0, 0.1087], ["Ga", 0.6667, 0.3333, 0.1087], ["Ga", 0.8333, 0.6667, 0.1087], ["Ga", 0.8333, 0.1667, 0.1087], ["N", 0.1667, 0.6667, 0.1221], ["N", 0.3333, 1.0, 0.1221], ["N", 0.1667, 0.1667, 0.1221], ["N", 0.3333, 0.5, 0.1221], ["N", 0.5, 0.8333, 0.1221], ["N", 0.5, 0.3333, 0.1221], ["N", 0.6667, 0.6667, 0.1221], ["N", 0.8333, 1.0, 0.1221], ["N", 0.6667, 0.1667, 0.1221], ["N", 0.8333, 0.5, 0.1221], ["N", 0.0, 0.8333, 0.1221], ["N", 1.0, 0.3333, 0.1221], ["Ga", 0.1667, 0.6667, 0.1631], ["Ga", 0.3333, 1.0, 0.1631], ["Ga", 0.1667, 0.1667, 0.1631], ["Ga", 0.3333, 0.5, 0.1631], ["Ga", 0.5, 0.8333, 0.1631], ["Ga", 0.5, 0.3333, 0.1631], ["Ga", 0.6667, 0.6667, 0.1631], ["Ga", 0.8333, 1.0, 0.1631], ["Ga", 0.6667, 0.1667, 0.1631], ["Ga", 0.8333, 0.5, 0.1631], ["Ga", 0.0, 0.8333, 0.1631], ["Ga", 1.0, 0.3333, 0.1631], ["N", 0.0, 0.5, 0.1765], ["N", 0.1667, 0.8333, 0.1765], ["N", 0.0, 0.0, 0.1765], ["N", 0.1667, 0.3333, 0.1765], ["N", 0.3333, 0.6667, 0.1765], ["N", 0.3333, 0.1667, 0.1765], ["N", 0.5, 0.5, 0.1765], ["N", 0.6667, 0.8333, 0.1765], ["N", 0.5, 0.0, 0.1765], ["N", 0.6667, 0.3333, 0.1765], ["N", 0.8333, 0.6667, 0.1765], ["N", 0.8333, 0.1667, 0.1765], ["Ga", 0.0, 0.5, 0.2174], ["Ga", 0.1667, 0.8333, 0.2174], ["Ga", 0.0, 0.0, 0.2174], ["Ga", 0.1667, 0.3333, 0.2174], ["Ga", 0.3333, 0.6667, 0.2174], ["Ga", 0.3333, 0.1667, 0.2174], ["Ga", 0.5, 0.5, 0.2174], ["Ga", 0.6667, 0.8333, 0.2174], ["Ga", 0.5, 0.0, 0.2174], ["Ga", 0.6667, 0.3333, 0.2174], ["Ga", 0.8333, 0.6667, 0.2174], ["Ga", 0.8333, 0.1667, 0.2174], ["N", 0.1667, 0.6667, 0.2308], ["N", 0.3333, 1.0, 0.2308], ["N", 0.1667, 0.1667, 0.2308], ["N", 0.3333, 0.5, 0.2308], ["N", 0.5, 0.8333, 0.2308], ["N", 0.5, 0.3333, 0.2308], ["N", 0.6667, 0.6667, 0.2308], ["N", 0.8333, 1.0, 0.2308], ["N", 0.6667, 0.1667, 0.2308], ["N", 0.8333, 0.5, 0.2308], ["N", 0.0, 0.8333, 0.2308], ["N", 1.0, 0.3333, 0.2308], ["H", 0.3333, 1.0, 0.2522], ["H", 0.1667, 0.1667, 0.2522], ["H", 0.3333, 0.5, 0.2522], ["H", 0.5, 0.8333, 0.2522], ["H", 0.6667, 0.6667, 0.2522], ["H", 0.6667, 0.1667, 0.2522], ["H", 0.8333, 0.5, 0.2522], ["H", 0.0, 0.8333, 0.2522], ["H", 1.0, 0.3333, 0.2522], ["N", 0.0982, 0.803, 0.7257], ["N", 0.7829, 0.3954, 0.6802], ["O", 0.2771, 0.2695, 0.8632], ["O", 0.9552, 0.8581, 0.8692], ["Si", 0.1228, 0.9205, 0.873], ["Si", 0.2439, 0.5522, 0.8533], ["Si", 0.3884, 0.5852, 0.9406], ["O", 0.2106, 0.9887, 0.8449], ["Zr", 0.2275, 0.9696, 0.7537], ["Zr", 0.3375, 0.0294, 0.6563], ["Si", 0.5145, 0.2056, 0.7132], ["O", 0.1983, 0.1051, 0.6688], ["Si", 0.5635, 0.4408, 0.7504], ["Si", 0.2142, 0.0397, 0.8131], ["Si", 0.7947, 0.0261, 0.7836], ["N", 0.4581, 0.3906, 0.8212], ["O", 0.5423, 0.7356, 0.8222], ["Si", 0.7969, 0.2371, 0.9414], ["N", 0.6878, 0.2103, 0.8547], ["O", 0.037, 0.8176, 0.6707], ["Si", 0.3152, 0.2016, 0.8891], ["O", 0.72, 0.0664, 0.6689], ["N", 0.498, 0.1632, 0.6782], ["Si", 0.3673, 0.7356, 0.6882], ["Si", 0.7377, 0.1936, 0.8215], ["Zr", 0.7744, 0.2957, 0.7559], ["O", 0.7166, 0.8117, 0.9624], ["O", 0.1909, 0.0441, 0.8959], ["O", 0.6873, 0.4214, 0.9073], ["O", 0.3067, 0.7082, 0.8404], ["Zr", 0.4535, 0.7725, 0.7606], ["O", 0.7643, 0.6968, 0.7966], ["O", 0.6849, 0.1493, 0.9154], ["Si", 0.0035, 0.8329, 0.6384], ["O", 0.0767, 0.5234, 0.9642], ["O", 0.811, 0.1454, 0.7622], ["Zr", 0.666, 0.3737, 0.8664], ["O", 0.1161, 0.3044, 0.9625], ["O", 0.5011, 0.9922, 0.964], ["O", 0.9095, 0.5939, 0.7618], ["Zr", 0.679, 0.2204, 0.6548], ["Si", 0.3732, 0.8653, 0.9481], ["O", 0.61, 0.6083, 0.7509], ["O", 0.544, 0.8386, 0.8715], ["Si", 0.4734, 0.8111, 0.8389], ["Si", 0.0109, 0.3344, 0.6392], ["O", 0.9237, 0.3888, 0.7258], ["Si", 0.6749, 0.4171, 0.9406], ["O", 0.0556, 0.5936, 0.6882], ["O", 0.9491, 0.3298, 0.9254], ["O", 0.8856, 0.5997, 0.8795], ["O", 0.3016, 0.1689, 0.6229], ["N", 0.3889, 0.9039, 0.7731], ["Si", 0.9404, 0.4291, 0.6934], ["O", 0.8468, 0.3424, 0.807], ["N", 0.8396, 0.7141, 0.6271], ["O", 0.1021, 0.5338, 0.8691], ["O", 0.1228, 0.2707, 0.6304], ["O", 0.1639, 0.1109, 0.7554], ["Si", 0.6719, 0.9217, 0.6546], ["Si", 0.1097, 0.7565, 0.6928], ["Si", 0.6926, 0.7028, 0.9383], ["N", 0.4149, 0.474, 0.9609], ["Zr", 0.5427, 0.0511, 0.8887], ["O", 0.1456, 0.7912, 0.8818], ["O", 0.2779, 0.8275, 0.681], ["O", 0.2703, 0.1706, 0.9649], ["O", 0.502, 0.8174, 0.6627], ["O", 0.7381, 0.4978, 0.8333], ["O", 0.6224, 0.1459, 0.7953], ["O", 0.3678, 0.101, 0.7272], ["O", 0.3455, 0.6796, 0.6207], ["O", 0.6655, 0.3313, 0.6242], ["Si", 0.4763, 0.3026, 0.7923], ["O", 0.8745, 0.8076, 0.748], ["N", 0.6399, 0.3828, 0.7754], ["Si", 0.7344, 0.7512, 0.7668], ["O", 0.2358, 0.5064, 0.9254], ["O", 0.6753, 0.9261, 0.6208], ["N", 0.3846, 0.1228, 0.8], ["O", 0.4803, 0.9564, 0.8297], ["N", 0.3174, 0.5786, 0.6745], ["Si", 0.1029, 0.1667, 0.7796], ["O", 0.4062, 0.9005, 0.9149], ["Si", 0.4142, 0.6483, 0.6464], ["O", 0.0217, 0.9953, 0.6273], ["Si", 0.0439, 0.6443, 0.8659], ["O", 0.817, 0.7578, 0.9152], ["O", 0.9891, 0.3408, 0.6722], ["O", 0.3298, 0.3013, 0.9148], ["Zr", 0.6202, 0.6001, 0.8257], ["N", 0.5753, 0.3863, 0.7171], ["O", 0.9449, 0.0376, 0.7838], ["Si", 0.6989, 0.6758, 0.6488], ["O", 0.1304, 0.9102, 0.7924], ["O", 0.1188, 0.3209, 0.776], ["O", 0.383, 0.7145, 0.9591], ["O", 0.8065, 0.1312, 0.9629], ["O", 0.6591, 0.5513, 0.6701], ["N", 0.5385, 0.6657, 0.9196], ["Si", 0.3696, 0.3105, 0.9477], ["N", 0.7568, 0.3491, 0.9592], ["Si", 0.1852, 0.4717, 0.7922], ["Si", 0.2818, 0.3197, 0.8309], ["O", 0.3291, 0.5852, 0.7765], ["O", 0.7113, 0.5743, 0.9534], ["O", 0.7773, 0.0705, 0.8163], ["O", 0.4596, 0.1914, 0.8826], ["Zr", 0.9124, 0.55, 0.8026], ["O", 0.5149, 0.308, 0.9485], ["O", 0.4089, 0.3489, 0.7655], ["O", 0.5432, 0.6223, 0.6322], ["O", 0.1434, 0.8472, 0.6235], ["O", 0.8605, 0.2217, 0.6251], ["Si", 0.0913, 0.4136, 0.9442], ["N", 0.6727, 0.8637, 0.7708], ["O", 0.4186, 0.7723, 0.7195], ["O", 0.6315, 0.1819, 0.7285], ["O", 0.0843, 0.5366, 0.7927], ["N", 0.1797, 0.1738, 0.8116], ["O", 0.8335, 0.619, 0.711], ["Si", 0.1617, 0.1462, 0.6397], ["O", 0.2238, 0.8341, 0.9599], ["O", 0.0265, 0.672, 0.8338], ["N", 0.2222, 0.4371, 0.8272], ["O", 0.7374, 0.8233, 0.6641], ["O", 0.4732, 0.0348, 0.6273], ["O", 0.3767, 0.5686, 0.8728], ["Si", 0.7113, 0.486, 0.6946], ["Si", 0.8283, 0.7161, 0.8831], ["Si", 0.9306, 0.7044, 0.7376], ["O", 0.0657, 0.4781, 0.6224], ["Si", 0.5339, 0.6832, 0.8841], ["Si", 0.4618, 0.0209, 0.7985], ["N", 0.6639, 0.6587, 0.8689]]}, "structure_after_r2scan": {"lattice_angstrom": [[9.567, 5.524, 0.0], [-9.567, 5.524, 0.0], [0.0, 0.0, 47.78]], "sites_fractional": [["Ga", 0.007, 0.4978, 0.5883], ["Ga", 0.1668, 0.8343, 0.5857], ["Ga", 0.9989, 0.9966, 0.5861], ["Ga", 0.1629, 0.3304, 0.5851], ["Ga", 0.334, 0.6704, 0.5846], ["Ga", 0.3356, 0.1682, 0.5859], ["Ga", 0.5033, 0.5075, 0.5861], ["Ga", 0.6655, 0.8419, 0.5876], ["Ga", 0.4984, 0.0022, 0.5905], ["Ga", 0.6703, 0.3334, 0.5884], ["Ga", 0.8338, 0.6679, 0.5889], ["Ga", 0.8328, 0.1672, 0.5879], ["N", 0.1656, 0.6674, 0.5732], ["N", 0.3339, 0.0016, 0.5735], ["N", 0.1651, 0.1655, 0.5736], ["N", 0.3322, 0.4966, 0.5743], ["N", 0.5004, 0.8395, 0.5731], ["N", 0.5028, 0.3394, 0.5748], ["N", 0.6679, 0.6725, 0.5747], ["N", 0.8377, 0.0034, 0.5739], ["N", 0.666, 0.1643, 0.5744], ["N", 0.8393, 0.5031, 0.5754], ["N", 0.9978, 0.8324, 0.573], ["N", 0.9998, 0.3305, 0.5724], ["Ga", 0.1655, 0.6664, 0.5327], ["Ga", 0.3344, 0.9997, 0.533], ["Ga", 0.166, 0.166, 0.5325], ["Ga", 0.3333, 0.4994, 0.5325], ["Ga", 0.5009, 0.836, 0.5329], ["Ga", 0.5012, 0.3343, 0.5331], ["Ga", 0.6678, 0.6684, 0.5332], ["Ga", 0.8341, 0.0012, 0.5331], ["Ga", 0.666, 0.1654, 0.5337], ["Ga", 0.8347, 0.5007, 0.534], ["Ga", 0.9994, 0.8329, 0.5326], ["Ga", 0.9991, 0.3328, 0.5323], ["N", 0.0, 0.5, 0.5195], ["N", 0.1667, 0.8333, 0.5195], ["N", 0.0, 0.0, 0.5195], ["N", 0.1667, 0.3333, 0.5195], ["N", 0.3333, 0.6667, 0.5195], ["N", 0.3333, 0.1667, 0.5195], ["N", 0.5, 0.5, 0.5195], ["N", 0.6667, 0.8333, 0.5195], ["N", 0.5, 0.0, 0.5195], ["N", 0.6667, 0.3333, 0.5195], ["N", 0.8333, 0.6667, 0.5195], ["N", 0.8333, 0.1667, 0.5195], ["Ga", 0.0, 0.5, 0.4785], ["Ga", 0.1667, 0.8333, 0.4785], ["Ga", 0.0, 0.0, 0.4785], ["Ga", 0.1667, 0.3333, 0.4785], ["Ga", 0.3333, 0.6667, 0.4785], ["Ga", 0.3333, 0.1667, 0.4785], ["Ga", 0.5, 0.5, 0.4785], ["Ga", 0.6667, 0.8333, 0.4785], ["Ga", 0.5, 0.0, 0.4785], ["Ga", 0.6667, 0.3333, 0.4785], ["Ga", 0.8333, 0.6667, 0.4785], ["Ga", 0.8333, 0.1667, 0.4785], ["N", 0.1667, 0.6667, 0.4651], ["N", 0.3333, 1.0, 0.4651], ["N", 0.1667, 0.1667, 0.4651], ["N", 0.3333, 0.5, 0.4651], ["N", 0.5, 0.8333, 0.4651], ["N", 0.5, 0.3333, 0.4651], ["N", 0.6667, 0.6667, 0.4651], ["N", 0.8333, 1.0, 0.4651], ["N", 0.6667, 0.1667, 0.4651], ["N", 0.8333, 0.5, 0.4651], ["N", 0.0, 0.8333, 0.4651], ["N", 1.0, 0.3333, 0.4651], ["Ga", 0.1667, 0.6667, 0.4242], ["Ga", 0.3333, 1.0, 0.4242], ["Ga", 0.1667, 0.1667, 0.4242], ["Ga", 0.3333, 0.5, 0.4242], ["Ga", 0.5, 0.8333, 0.4242], ["Ga", 0.5, 0.3333, 0.4242], ["Ga", 0.6667, 0.6667, 0.4242], ["Ga", 0.8333, 1.0, 0.4242], ["Ga", 0.6667, 0.1667, 0.4242], ["Ga", 0.8333, 0.5, 0.4242], ["Ga", 0.0, 0.8333, 0.4242], ["Ga", 1.0, 0.3333, 0.4242], ["N", 0.0, 0.5, 0.4108], ["N", 0.1667, 0.8333, 0.4108], ["N", 0.0, 0.0, 0.4108], ["N", 0.1667, 0.3333, 0.4108], ["N", 0.3333, 0.6667, 0.4108], ["N", 0.3333, 0.1667, 0.4108], ["N", 0.5, 0.5, 0.4108], ["N", 0.6667, 0.8333, 0.4108], ["N", 0.5, 0.0, 0.4108], ["N", 0.6667, 0.3333, 0.4108], ["N", 0.8333, 0.6667, 0.4108], ["N", 0.8333, 0.1667, 0.4108], ["Ga", 0.0, 0.5, 0.3698], ["Ga", 0.1667, 0.8333, 0.3698], ["Ga", 0.0, 0.0, 0.3698], ["Ga", 0.1667, 0.3333, 0.3698], ["Ga", 0.3333, 0.6667, 0.3698], ["Ga", 0.3333, 0.1667, 0.3698], ["Ga", 0.5, 0.5, 0.3698], ["Ga", 0.6667, 0.8333, 0.3698], ["Ga", 0.5, 0.0, 0.3698], ["Ga", 0.6667, 0.3333, 0.3698], ["Ga", 0.8333, 0.6667, 0.3698], ["Ga", 0.8333, 0.1667, 0.3698], ["N", 0.1667, 0.6667, 0.3564], ["N", 0.3333, 1.0, 0.3564], ["N", 0.1667, 0.1667, 0.3564], ["N", 0.3333, 0.5, 0.3564], ["N", 0.5, 0.8333, 0.3564], ["N", 0.5, 0.3333, 0.3564], ["N", 0.6667, 0.6667, 0.3564], ["N", 0.8333, 1.0, 0.3564], ["N", 0.6667, 0.1667, 0.3564], ["N", 0.8333, 0.5, 0.3564], ["N", 0.0, 0.8333, 0.3564], ["N", 1.0, 0.3333, 0.3564], ["H", 0.3333, 1.0, 0.3351], ["H", 0.1667, 0.1667, 0.3351], ["H", 0.3333, 0.5, 0.3351], ["H", 0.5, 0.8333, 0.3351], ["H", 0.6667, 0.6667, 0.3351], ["H", 0.6667, 0.1667, 0.3351], ["H", 0.8333, 0.5, 0.3351], ["H", 0.0, 0.8333, 0.3351], ["H", 1.0, 0.3333, 0.3351], ["Ga", 0.005, 0.4999, 0.9992], ["Ga", 0.1759, 0.8332, 0.997], ["Ga", 0.0016, 0.0012, 0.0047], ["Ga", 0.1596, 0.3298, 0.9997], ["Ga", 0.3323, 0.6674, 0.0003], ["Ga", 0.3308, 0.1647, 0.0008], ["Ga", 0.4884, 0.4939, 0.9988], ["Ga", 0.6695, 0.8308, 0.999], ["Ga", 0.5025, 0.0009, 0.0016], ["Ga", 0.6762, 0.3278, 0.997], ["Ga", 0.821, 0.6573, 1.0], ["Ga", 0.8322, 0.1633, 0.0002], ["N", 0.1693, 0.6703, 0.0139], ["N", 0.332, 0.9999, 0.0137], ["N", 0.1641, 0.167, 0.0152], ["N", 0.3255, 0.4985, 0.014], ["N", 0.504, 0.8312, 0.0134], ["N", 0.5051, 0.3334, 0.0119], ["N", 0.659, 0.6592, 0.0133], ["N", 0.833, 0.9961, 0.0138], ["N", 0.6675, 0.1653, 0.0144], ["N", 0.8371, 0.5019, 0.0123], ["N", 0.9989, 0.8284, 0.0092], ["N", 0.9944, 0.3303, 0.0143], ["Ga", 0.1673, 0.6671, 0.0541], ["Ga", 0.333, 0.0001, 0.0541], ["Ga", 0.1675, 0.1685, 0.0553], ["Ga", 0.332, 0.5001, 0.0543], ["Ga", 0.5005, 0.8327, 0.0541], ["Ga", 0.5018, 0.334, 0.0531], ["Ga", 0.6647, 0.6652, 0.0541], ["Ga", 0.832, 1.0, 0.0547], ["Ga", 0.6668, 0.1674, 0.0544], ["Ga", 0.8339, 0.4994, 0.0536], ["Ga", 0.0006, 0.8313, 0.0538], ["Ga", 0.9995, 0.3332, 0.0542], ["N", 0.0, 0.5, 0.0678], ["N", 0.1667, 0.8333, 0.0678], ["N", 0.0, 0.0, 0.0678], ["N", 0.1667, 0.3333, 0.0678], ["N", 0.3333, 0.6667, 0.0678], ["N", 0.3333, 0.1667, 0.0678], ["N", 0.5, 0.5, 0.0678], ["N", 0.6667, 0.8333, 0.0678], ["N", 0.5, 0.0, 0.0678], ["N", 0.6667, 0.3333, 0.0678], ["N", 0.8333, 0.6667, 0.0678], ["N", 0.8333, 0.1667, 0.0678], ["Ga", 0.0, 0.5, 0.1087], ["Ga", 0.1667, 0.8333, 0.1087], ["Ga", 0.0, 0.0, 0.1087], ["Ga", 0.1667, 0.3333, 0.1087], ["Ga", 0.3333, 0.6667, 0.1087], ["Ga", 0.3333, 0.1667, 0.1087], ["Ga", 0.5, 0.5, 0.1087], ["Ga", 0.6667, 0.8333, 0.1087], ["Ga", 0.5, 0.0, 0.1087], ["Ga", 0.6667, 0.3333, 0.1087], ["Ga", 0.8333, 0.6667, 0.1087], ["Ga", 0.8333, 0.1667, 0.1087], ["N", 0.1667, 0.6667, 0.1221], ["N", 0.3333, 1.0, 0.1221], ["N", 0.1667, 0.1667, 0.1221], ["N", 0.3333, 0.5, 0.1221], ["N", 0.5, 0.8333, 0.1221], ["N", 0.5, 0.3333, 0.1221], ["N", 0.6667, 0.6667, 0.1221], ["N", 0.8333, 1.0, 0.1221], ["N", 0.6667, 0.1667, 0.1221], ["N", 0.8333, 0.5, 0.1221], ["N", 0.0, 0.8333, 0.1221], ["N", 1.0, 0.3333, 0.1221], ["Ga", 0.1667, 0.6667, 0.1631], ["Ga", 0.3333, 1.0, 0.1631], ["Ga", 0.1667, 0.1667, 0.1631], ["Ga", 0.3333, 0.5, 0.1631], ["Ga", 0.5, 0.8333, 0.1631], ["Ga", 0.5, 0.3333, 0.1631], ["Ga", 0.6667, 0.6667, 0.1631], ["Ga", 0.8333, 1.0, 0.1631], ["Ga", 0.6667, 0.1667, 0.1631], ["Ga", 0.8333, 0.5, 0.1631], ["Ga", 0.0, 0.8333, 0.1631], ["Ga", 1.0, 0.3333, 0.1631], ["N", 0.0, 0.5, 0.1765], ["N", 0.1667, 0.8333, 0.1765], ["N", 0.0, 0.0, 0.1765], ["N", 0.1667, 0.3333, 0.1765], ["N", 0.3333, 0.6667, 0.1765], ["N", 0.3333, 0.1667, 0.1765], ["N", 0.5, 0.5, 0.1765], ["N", 0.6667, 0.8333, 0.1765], ["N", 0.5, 0.0, 0.1765], ["N", 0.6667, 0.3333, 0.1765], ["N", 0.8333, 0.6667, 0.1765], ["N", 0.8333, 0.1667, 0.1765], ["Ga", 0.0, 0.5, 0.2174], ["Ga", 0.1667, 0.8333, 0.2174], ["Ga", 0.0, 0.0, 0.2174], ["Ga", 0.1667, 0.3333, 0.2174], ["Ga", 0.3333, 0.6667, 0.2174], ["Ga", 0.3333, 0.1667, 0.2174], ["Ga", 0.5, 0.5, 0.2174], ["Ga", 0.6667, 0.8333, 0.2174], ["Ga", 0.5, 0.0, 0.2174], ["Ga", 0.6667, 0.3333, 0.2174], ["Ga", 0.8333, 0.6667, 0.2174], ["Ga", 0.8333, 0.1667, 0.2174], ["N", 0.1667, 0.6667, 0.2308], ["N", 0.3333, 1.0, 0.2308], ["N", 0.1667, 0.1667, 0.2308], ["N", 0.3333, 0.5, 0.2308], ["N", 0.5, 0.8333, 0.2308], ["N", 0.5, 0.3333, 0.2308], ["N", 0.6667, 0.6667, 0.2308], ["N", 0.8333, 1.0, 0.2308], ["N", 0.6667, 0.1667, 0.2308], ["N", 0.8333, 0.5, 0.2308], ["N", 0.0, 0.8333, 0.2308], ["N", 1.0, 0.3333, 0.2308], ["H", 0.3333, 1.0, 0.2522], ["H", 0.1667, 0.1667, 0.2522], ["H", 0.3333, 0.5, 0.2522], ["H", 0.5, 0.8333, 0.2522], ["H", 0.6667, 0.6667, 0.2522], ["H", 0.6667, 0.1667, 0.2522], ["H", 0.8333, 0.5, 0.2522], ["H", 0.0, 0.8333, 0.2522], ["H", 1.0, 0.3333, 0.2522], ["N", 0.102, 0.7948, 0.7268], ["N", 0.785, 0.3891, 0.6815], ["O", 0.2799, 0.2639, 0.8647], ["O", 0.9594, 0.8528, 0.8705], ["Si", 0.1269, 0.9147, 0.8743], ["Si", 0.2482, 0.5461, 0.8549], ["Si", 0.3914, 0.5845, 0.9407], ["O", 0.2163, 0.9824, 0.8463], ["Zr", 0.2318, 0.9627, 0.7551], ["Zr", 0.3432, 0.0261, 0.658], ["Si", 0.5188, 0.1978, 0.7145], ["O", 0.2026, 0.0994, 0.6698], ["Si", 0.5677, 0.4323, 0.7522], ["Si", 0.2195, 0.0324, 0.8144], ["Si", 0.8004, 0.0196, 0.7851], ["N", 0.4644, 0.3817, 0.8233], ["O", 0.5458, 0.7268, 0.8239], ["Si", 0.7991, 0.2365, 0.9414], ["N", 0.692, 0.205, 0.8557], ["O", 0.0409, 0.8123, 0.6715], ["Si", 0.3198, 0.195, 0.8899], ["O", 0.7226, 0.059, 0.6697], ["N", 0.5046, 0.1571, 0.6792], ["Si", 0.3673, 0.7255, 0.6891], ["Si", 0.7433, 0.1871, 0.8225], ["Zr", 0.7779, 0.2891, 0.7575], ["O", 0.7241, 0.8128, 0.9635], ["O", 0.1949, 0.0386, 0.8973], ["O", 0.6815, 0.4239, 0.9085], ["O", 0.3105, 0.7026, 0.8421], ["Zr", 0.4588, 0.7645, 0.7615], ["O", 0.7719, 0.6914, 0.7982], ["O", 0.6856, 0.15, 0.9159], ["Si", 0.0059, 0.8264, 0.6394], ["O", 0.0826, 0.5225, 0.9648], ["O", 0.8179, 0.1408, 0.764], ["Zr", 0.6705, 0.3692, 0.8674], ["O", 0.116, 0.3019, 0.9627], ["O", 0.5013, 0.9916, 0.9641], ["O", 0.9134, 0.5838, 0.7628], ["Zr", 0.687, 0.2168, 0.656], ["Si", 0.3747, 0.8648, 0.9479], ["O", 0.6157, 0.6001, 0.753], ["O", 0.5488, 0.8338, 0.8726], ["Si", 0.477, 0.804, 0.84], ["Si", 0.0139, 0.3295, 0.64], ["O", 0.9281, 0.3822, 0.7269], ["Si", 0.6794, 0.4185, 0.9417], ["O", 0.058, 0.5868, 0.6888], ["O", 0.9515, 0.3296, 0.9257], ["O", 0.8899, 0.594, 0.8815], ["O", 0.305, 0.1671, 0.6236], ["N", 0.3938, 0.8949, 0.7742], ["Si", 0.9426, 0.4226, 0.6946], ["O", 0.8515, 0.3365, 0.8082], ["N", 0.8413, 0.7084, 0.628], ["O", 0.1067, 0.5281, 0.8709], ["O", 0.126, 0.2659, 0.6317], ["O", 0.1686, 0.1034, 0.7569], ["Si", 0.6733, 0.9135, 0.6557], ["Si", 0.1127, 0.7497, 0.6939], ["Si", 0.6979, 0.7036, 0.9391], ["N", 0.4142, 0.4723, 0.9616], ["Zr", 0.5486, 0.047, 0.888], ["O", 0.1489, 0.7854, 0.8836], ["O", 0.281, 0.8205, 0.6822], ["O", 0.2729, 0.1691, 0.9653], ["O", 0.504, 0.809, 0.6636], ["O", 0.7451, 0.4934, 0.8348], ["O", 0.6277, 0.1381, 0.7963], ["O", 0.3698, 0.0899, 0.7273], ["O", 0.3498, 0.674, 0.6211], ["O", 0.6697, 0.3271, 0.6252], ["Si", 0.4814, 0.2951, 0.7939], ["O", 0.8805, 0.7998, 0.7497], ["N", 0.6443, 0.3744, 0.777], ["Si", 0.7401, 0.7445, 0.7683], ["O", 0.2388, 0.5048, 0.9257], ["O", 0.6769, 0.9179, 0.6218], ["N", 0.3898, 0.1144, 0.8012], ["O", 0.4855, 0.9497, 0.8309], ["N", 0.3167, 0.5699, 0.6747], ["Si", 0.1079, 0.1602, 0.7812], ["O", 0.409, 0.8981, 0.9149], ["Si", 0.4157, 0.6411, 0.6472], ["O", 0.0261, 0.9905, 0.6281], ["Si", 0.0482, 0.6384, 0.8676], ["O", 0.8222, 0.7543, 0.9163], ["O", 0.9886, 0.3334, 0.6728], ["O", 0.3395, 0.298, 0.9156], ["Zr", 0.625, 0.5931, 0.8266], ["N", 0.5781, 0.3782, 0.7187], ["O", 0.9503, 0.0307, 0.7857], ["Si", 0.7003, 0.6672, 0.6499], ["O", 0.1358, 0.9019, 0.7938], ["O", 0.1231, 0.3143, 0.7778], ["O", 0.3853, 0.714, 0.9593], ["O", 0.8075, 0.1303, 0.9631], ["O", 0.6604, 0.5439, 0.6714], ["N", 0.5439, 0.6649, 0.9206], ["Si", 0.3743, 0.3099, 0.9484], ["N", 0.7626, 0.3502, 0.9597], ["Si", 0.191, 0.4655, 0.7939], ["Si", 0.2878, 0.3134, 0.8323], ["O", 0.3355, 0.5796, 0.7784], ["O", 0.7188, 0.5773, 0.9559], ["O", 0.7826, 0.0636, 0.8179], ["O", 0.4636, 0.1845, 0.8835], ["Zr", 0.9192, 0.5448, 0.8041], ["O", 0.5219, 0.3125, 0.952], ["O", 0.4134, 0.3416, 0.7673], ["O", 0.5436, 0.6115, 0.6328], ["O", 0.1422, 0.8377, 0.6238], ["O", 0.8644, 0.2153, 0.6256], ["Si", 0.0941, 0.4124, 0.9442], ["N", 0.6781, 0.8568, 0.7724], ["O", 0.4216, 0.7618, 0.7202], ["O", 0.6347, 0.1735, 0.73], ["O", 0.0908, 0.5315, 0.7948], ["N", 0.1859, 0.1672, 0.813], ["O", 0.8359, 0.6127, 0.7122], ["Si", 0.1657, 0.1417, 0.6409], ["O", 0.2258, 0.8332, 0.9602], ["O", 0.0298, 0.6654, 0.8356], ["N", 0.2284, 0.4315, 0.8288], ["O", 0.7379, 0.8144, 0.6651], ["O", 0.4733, 0.0287, 0.6278], ["O", 0.3808, 0.5638, 0.8746], ["Si", 0.7128, 0.4792, 0.6962], ["Si", 0.8324, 0.7105, 0.8842], ["Si", 0.9346, 0.6958, 0.7389], ["O", 0.0681, 0.4721, 0.6227], ["Si", 0.5395, 0.6792, 0.8848], ["Si", 0.467, 0.013, 0.7995], ["N", 0.6686, 0.6533, 0.87]]}, "definitions": "The barrier for holes is the channel's valence edge less the insulator's, and that for electrons is the insulator's conduction edge less the channel's. By our own rule, the glass's valence edge passes over one filled level for every 20 anions, which in oxides usually puts it 0.2 to 0.7 eV under the highest, and with nitrogen can put it further. Its conduction edge passes over up to as many empty levels that are spread over fewer than ten atoms.", "run_times": ["r²SCAN and HSE06 on the channel's crystal (4 atoms): 11 s on 16 vCPUs (Intel Xeon).", "melt, quench and vibrations of the glass with PET-MAD, 6 runs (113 atoms): 1,919 to 2,531 s each on 4 vCPUs (AMD EPYC).", "r²SCAN relaxation of the glass in the DFT code, 6 runs (113 atoms): 293 to 877 s each on 16 vCPUs (Intel Xeon).", "levels of the glass in the DFT code, once with HSE06 and twice with dielectric-dependent PBE0, 6 runs (113 atoms): 265 to 465 s each on 16 vCPUs (Intel Xeon).", "melt and quench of the insulator on the channel with PET-MAD, 10 runs (303 atoms): 1,390 to 2,240 s each on 16 vCPUs (AMD EPYC).", "r²SCAN relaxation of the stack in the DFT code, 10 runs (393 atoms): 470 to 1,534 s each on 16 vCPUs (Intel Xeon)."]}